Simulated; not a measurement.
{"formula": "RbZn2P3O10", "space_group": "C2/c", "property": "electric field gradients and quadrupole couplings", "method": {"name": "r²SCAN", "program": "dft", "known_error": "In our tests on 74 crystals, 83 quadrupole couplings of various elements lay typically 10% from the measured ones, and within 25% four times in five, though small ones can be far off."}, "notes": ["The gradients are for atoms at rest. Vzz is the tensor's principal value of largest size. A coupling is the size of eQVzz/h, for the isotope's tabulated quadrupole moment Q (Stone, IAEA, INDC(NDS)-0833, 2021). A site's number counts its element's sites in the structure's order.", "The remaining notes are on the crystal's structure and ground state.", "The gap in r²SCAN is typically 20 to 30% too narrow, by our tests."], "structure": {"cell": {"a": 12.581, "b": 9.235, "c": 9.42, "beta": 115.89}, "sites": [["Rb", "4e", 0, 0.2026, 0.25], ["Zn", "8f", 0.2312, 0.048, 0.0514], ["P", "4e", 0, 0.6002, 0.25], ["P", "8f", 0.1657, 0.1926, 0.7268], ["O", "8f", 0.0483, 0.2956, 0.6576], ["O", "8f", 0.0985, 0.4873, 0.8703], ["O", "8f", 0.1462, 0.0782, 0.8285], ["O", "8f", 0.1638, 0.1313, 0.5769], ["O", "8f", 0.2289, 0.21, 0.1821]], "relaxed_in": "r²SCAN", "starting_structure": "a guess, made by putting other elements into another crystal's structure, and relaxing or resizing it with learned potentials"}, "values": {"sites": {"Rb": {"Vzz_1e21_V_per_m2": 2.85, "asymmetry": 0.74, "isotope": "87Rb", "quadrupole_coupling_size_MHz": 9.21, "highest_NQR_line_MHz": 5.0}, "Zn": {"Vzz_1e21_V_per_m2": 3.47, "asymmetry": 0.43, "Vzz_axis": "at 85° to its shortest bond (to O)", "isotope": "67Zn", "quadrupole_coupling_size_MHz": 10.2, "highest_NQR_line_MHz": 2.97}, "P1": {"Vzz_1e21_V_per_m2": -5.68, "asymmetry": 0.69}, "P2": {"Vzz_1e21_V_per_m2": 6.43, "asymmetry": 0.14}, "O1": {"Vzz_1e21_V_per_m2": 12.9, "asymmetry": 0.5, "isotope": "17O", "quadrupole_coupling_size_MHz": 7.98, "highest_NQR_line_MHz": 2.29}, "O2": {"Vzz_1e21_V_per_m2": 8.84, "asymmetry": 0.32, "isotope": "17O", "quadrupole_coupling_size_MHz": 5.47, "highest_NQR_line_MHz": 1.61}, "O3": {"Vzz_1e21_V_per_m2": 9.32, "asymmetry": 0.24, "isotope": "17O", "quadrupole_coupling_size_MHz": 5.77, "highest_NQR_line_MHz": 1.71}, "O4": {"Vzz_1e21_V_per_m2": 9.24, "asymmetry": 0.43, "isotope": "17O", "quadrupole_coupling_size_MHz": 5.72, "highest_NQR_line_MHz": 1.66}, "O5": {"Vzz_1e21_V_per_m2": 9.16, "asymmetry": 0.53, "isotope": "17O", "quadrupole_coupling_size_MHz": 5.67, "highest_NQR_line_MHz": 1.62}}}, "ground_state": {"method": "r²SCAN", "program": "dft", "energy_above_hull_meV_per_atom": 0, "magnetic_order": "none"}, "run_times": {"this_property": ["r²SCAN single point with electric field gradients (32 atoms, 84 k-points): 21 s on 16 vCPUs (Intel Xeon)."]}}